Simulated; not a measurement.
{"formula": "CsAgUSe3", "space_group": "Cmcm", "property": "a calculation that gave no result", "of": {"calculation": "harmonic phonons", "settings": {"functional": "r2SCAN", "listed": true}}, "method": {"name": "harmonic phonons, for the crystal as relaxed in r²SCAN+rVV10", "program": "dft"}, "notes": ["The remaining notes are on the crystal's structure and ground state.", "A partly filled 5f shell has several states in r²SCAN, and a calculation can end in one that is up to 0.1 eV per atom above the lowest, with another gap and another ranking of the magnetic orders.", "The ground state's moments on uranium are the spins alone, without the orbital moments that spin–orbit coupling brings. The real moments on uranium, and their order, may be quite different, or they may vanish.", "r²SCAN puts the filled 5f levels of uranium too high and the empty ones too low, so the real gap may be much wider than r²SCAN's.", "The ground state's two gaps alone don't show whether spin–orbit coupling has inverted the bands.", "With spin–orbit coupling a gap in r²SCAN+rVV10 is usually too narrow, unless the bands are inverted, so it needn't be nearer the real one than the gap without.", "r²SCAN+rVV10 can choose the wrong magnetic order, or give one to a crystal that really has none."], "caution": "Some of these results are doubtful; see the notes after them.", "structure": {"cell": {"a": 4.271, "b": 15.541, "c": 10.872}, "sites": [["Cs", "4c", 0, 0.2546, 0.25], ["Ag", "4c", 0, 0.5423, 0.25], ["U", "4a", 0, 0, 0], ["Se", "4c", 0, 0.9407, 0.25], ["Se", "8f", 0, 0.3795, 0.5392]], "relaxed_in": "r²SCAN+rVV10", "starting_structure": "a measured one from the Crystallography Open Database"}, "ground_state": {"method": "r²SCAN+rVV10", "program": "dft", "energy_above_hull_meV_per_atom": 0, "magnetic_order": "ferromagnetic", "kind_of_order_is_decided_in_this_method": false}, "notes_on_the_results": {"notes": ["The spectrum isn't settled, since in the runs for the forces the crystal didn't keep the energy or the gap with which it relaxed.", "The remaining notes are on the crystal's structure and ground state.", "The magnetic order is undecided, since the states that were compared may fill their orbitals differently."]}, "run_times": {"this_calculation": ["r²SCAN+rVV10 single point (12 atoms, 192 k-points, spin-polarised): 12 min on 16 vCPUs (AMD EPYC)."]}}